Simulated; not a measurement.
{"formula": "Na2Li2IrO4", "space_group": "C2/m", "property": "magnetic ordering temperature, exchange couplings and magnons", "method": {"name": "r²SCAN linear response, with a classical Monte Carlo", "program": "The DFT code and UppASD 6.0.2"}, "notes": ["These values belong to the calculated collinear order, which may well not be the real one, and another order would have others.", "The spins are turned slightly, with all the electrons free to relax, and the energy is mapped on E = −Σ J e·e over pairs of unit vectors, so a positive J favours parallel spins.", "The Curie–Weiss temperature is much rougher than an ordering temperature, and can have the wrong sign where couplings compete.", "A coupling's neighbours are the number of such pairs that an atom of its first site has, on average.", "With the same couplings, quantum spins S would have mean-field and Curie–Weiss temperatures (S + 1)/S times as large as these classical ones.", "The values leave out spin–orbit coupling.", "The remaining notes are on the crystal's structure and ground state.", "The magnetic orders were compared without spin–orbit coupling, which is strong on Ir, and can change which is lowest.", "r²SCAN can choose the wrong magnetic order, or give one to a crystal that really has none."], "caution": "Some of these results are doubtful; see the notes after them.", "values": {"curie_temperature_K": 8.6, "mean_field_temperature_K": 64, "curie_weiss_temperature_K": 64, "model_keeps_the_order": true, "magnon_bandwidth_meV": 89, "spin_wave_stiffness_meV_Å2": 5.3, "exchange_stiffness_pJ_per_m": 0.02, "mean_spins_with_what_they_induce_μB": {"Ir": 1.0}, "chief_couplings": [{"pair": "Ir–Ir", "distance_Å": 3.19, "neighbours": 2, "J_meV": 10.5}, {"pair": "Ir–Ir", "distance_Å": 6.23, "neighbours": 2, "J_meV": 0.44}, {"pair": "Ir–Ir", "distance_Å": 6.23, "neighbours": 2, "J_meV": -0.18}, {"pair": "Ir–Ir", "distance_Å": 6.39, "neighbours": 2, "J_meV": -2.6}, {"pair": "Ir–Ir", "distance_Å": 7.1, "neighbours": 2, "J_meV": 0.06}, {"pair": "Ir–Ir", "distance_Å": 7.1, "neighbours": 2, "J_meV": 0.02}]}, "structure": {"cell": {"a": 10.469, "b": 3.194, "c": 7.629, "beta": 128.19}, "sites": [["Na", "4i", 0.1688, 0, 0.7859], ["Li", "4i", 0.3406, 0, 0.6259], ["Ir", "2a", 0, 0, 0], ["O", "4i", 0.221, 0, 0.307], ["O", "4i", 0.4384, 0, 0.1035]], "relaxed_in": "r²SCAN", "starting_structure": "a calculated one from the Alexandria database"}, "ground_state": {"method": "r²SCAN", "program": "dft", "energy_above_hull_meV_per_atom": 30, "magnetic_order": "ferromagnetic", "kind_of_order_is_decided_in_this_method": false}, "notes_on_the_results": {"notes": ["In this calculation it is an insulator, with a gap of 0.21 eV. That is judged on a k-mesh, between whose points so narrow a gap may close.", "All of one atom's couplings add up to: Ir +16.6 meV. The model fades them out between 7 and 14 Å, and each sum is of the faded ones, though the chief couplings are given whole.", "In the model this order is stable against every small turn, so no spiral, canting or other order lies lower.", "The magnons are from linear spin-wave theory without anisotropy. Their stiffness is the geometric mean of three principal values that run from 1.5 to 29 meV Å².", "The response is on a k-mesh of 80 points, with a smearing of 0.05 eV.", "Moments on 4d and 5d elements, here Ir, often shrink when they're turned far, which this model leaves out.", "The remaining notes are on the crystal's structure and ground state.", "The gap with spin–orbit coupling isn't given, since it didn't pass our checks.", "The magnetic order is undecided, since an order that lay near or below parallel spins in rougher runs has no final run on this structure.", "A distortion to a lower symmetry strains the crystal by up to 0.5% and shifts atoms by up to 0.02 Å, which is averaged out in the structure that is given.", "Without a U, the gap in r²SCAN of a compound with moments on an open d shell can be several times too narrow."]}, "run_times": {"this_property": ["r²SCAN single point (36 atoms, 48 k-points, spin-polarised, light settings): 26 s on 16 vCPUs (Intel Xeon).", "r²SCAN single point with exchange couplings (36 atoms, 80 k-points, spin-polarised): 3.8 min on 16 vCPUs (Intel Xeon).", "UppASD, classical Heisenberg Monte Carlo temperature scan with the model's ground state and spin waves (4 spins and 232 couplings per cell, supercells of some thousands of spins): 1.7 min on 2 vCPUs (AMD EPYC).", "Together these used 71 vCPU-minutes."]}}